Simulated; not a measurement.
{"formula": "Na4Ga2S5", "space_group": "P2_1/c", "property": "relaxed structure and formation energy", "method": {"name": "r²SCAN", "program": "dft", "known_error": "On compounds other than oxides and halides in our tests, it missed measured formation enthalpies by 0.06 eV per atom and volumes by 1.6% on average. Its competing phases and elements may have used any of our builds. Put on one zero, their energies agreed within 0.13 meV per atom in nine of ten, but about one magnetic run in fifty ended in another state."}, "notes": ["A learned potential took the relaxation's first steps, and DFT finished it. No distortion of lower symmetry was looked for, except any that an order of spins or orbitals brings, so the crystal may be unstable against one.", "The hull is built from a list of measured and predicted phases of these elements, in the same method. Most of those were relaxed by a learned potential and then loosely by DFT, which in a few left the potential's cell as it was.", "A label such as Na1 counts that element's sites, in the structure's order.", "The formation energy is relative to bcc Na, α-Ga and orthorhombic S₈.", "Our list of phases has no other structure of this formula, so none was compared.", "The gap in r²SCAN is typically 20 to 30% too narrow, by our tests."], "structure": {"cell": {"a": 7.966, "b": 6.113, "c": 19.849, "beta": 91.26}, "sites": [["Na", "4e", 0.077, 0.2442, 0.0435], ["Na", "4e", 0.1109, 0.5025, 0.2006], ["Na", "4e", 0.3464, 0.5226, 0.7832], ["Na", "4e", 0.4027, 0.5397, 0.6024], ["Ga", "4e", 0.1661, 0.0672, 0.8658], ["Ga", "4e", 0.3456, 0.5864, 0.9636], ["S", "4e", 0.0914, 0.0227, 0.1728], ["S", "4e", 0.1346, 0.0702, 0.4024], ["S", "4e", 0.2576, 0.5635, 0.4706], ["S", "4e", 0.3684, 0.014, 0.7928], ["S", "4e", 0.3892, 0.0242, 0.5745]], "relaxed_in": "r²SCAN", "before_relaxation": {"source": "a calculated one from the Materials Project", "space_group": "P2_1/c", "cell": {"a": 7.948, "b": 6.105, "c": 19.804, "beta": 91.19}, "sites": [["Na", "4e", 0.0777, 0.2446, 0.0434], ["Na", "4e", 0.1111, 0.5004, 0.2007], ["Na", "4e", 0.3463, 0.5241, 0.783], ["Na", "4e", 0.4027, 0.5395, 0.6021], ["Ga", "4e", 0.1656, 0.0679, 0.8657], ["Ga", "4e", 0.3453, 0.5869, 0.9637], ["S", "4e", 0.0924, 0.0226, 0.1729], ["S", "4e", 0.1334, 0.0693, 0.4024], ["S", "4e", 0.2575, 0.5624, 0.4706], ["S", "4e", 0.3689, 0.0144, 0.7927], ["S", "4e", 0.3891, 0.0243, 0.5748]]}}, "values": {"formation_energy_eV_per_atom": -1.207, "energy_above_hull_meV_per_atom": 0, "cohesive_energy_eV_per_atom": 3.46, "band_gap_eV": 3.21, "gap_is_direct": true, "least_direct_gap_eV": 3.21, "density_g_per_cm3": 2.69, "volume_Å3_per_atom": 21.96, "magnetic_order": "none", "dimensions_of_bonding": 3, "is_polar": false, "nearest_neighbours_Å": {"Ga–S": 2.21, "Na–S": 2.72}, "neighbours": {"Na1": "6 S at 2.79 to 3.07 Å [NaS₆ octahedron, angles 72 to 102°]", "Na2": "6 S at 2.72 to 3.38 Å and 1 Ga at 3.33 Å [NaS₆ octahedron, uneven bonds, angles 73 to 103°]", "Na3": "6 S at 2.75 to 3.49 Å [NaS₆ octahedron, uneven bonds, angles 73 to 100°]", "Na4": "6 S at 2.74 to 3.20 Å [NaS₆ octahedron, uneven bonds, angles 76 to 102°]", "Ga1 and Ga2": "4 S at 2.21 to 2.35 Å [GaS₄ tetrahedron, angles 95 to 119°]", "S1": "1 Ga at 2.24 Å and 6 Na at 2.90 to 3.23 Å", "S2 and S3": "2 Ga at 2.26 to 2.35 Å (111 to 119° apart) and 4 Na at 2.79 to 3.16 Å", "S4": "1 Ga at 2.21 Å and 5 Na at 2.72 to 3.12 Å", "S5": "2 Ga at 2.29 and 2.32 Å (82° apart) and 5 Na at 2.92 to 3.49 Å"}, "shortest_distances_of_other_pairs_Å": {"Ga–Ga": 3.02, "Na–Ga": 3.28, "Na–Na": 3.31}, "lowest_mixture_of_other_formulas": [{"formula": "Na3GaS3", "space_group": "P2_1/c", "share_of_atoms": 0.636, "formation_energy_eV_per_atom": -1.231, "structure_is_from": "the Materials Project"}, {"formula": "NaGaS2", "space_group": "I-42d", "share_of_atoms": 0.364, "formation_energy_eV_per_atom": -1.134, "structure_is_by_analogy": true}], "energy_above_that_mixture_meV_per_atom": -11}, "notes_on_the_results": {"notes": ["Through its 6 S, each Na shares faces with 0 to 2 Na, edges with 2 to 9 Na and 2 to 4 Ga, and corners with 6 to 11 Na (Na–S–Na 118 to 173°) and 3 to 4 Ga. Through its 4 S, Ga1 shares edges with 6 Na, and corners with 7 Na and 2 Ga (Ga–S–Ga 111 to 119°). Through its 4 S, Ga2 shares edges with 5 Na and 1 Ga, and corners with 8 Na and 2 Ga (Ga–S–Ga 111 to 119°).", "The relaxed crystal is itself among the listed phases, one from the Materials Project, and the Materials Project or the COD lists a sample in its space group.", "No moments survive from a start with parallel spins.", "The band gap is direct, at Γ."]}, "run_times": {"relaxation_and_ground_state": ["The learned potential PET-MAD, first guess at the structure, which DFT may not use (44 atoms): 15 s on 4 vCPUs (Intel Xeon).", "r²SCAN single point, 2 runs (44 atoms): 14 s (40 k-points) and 19 s (12 k-points, spin-polarised) on 16 vCPUs (AMD EPYC).", "r²SCAN relaxation (44 atoms, 12 k-points, 6 steps): 12 s on 16 vCPUs (AMD EPYC).", "r²SCAN single point with band energies, 2 runs (44 atoms, 12 k-points): 14 s (bands at 5 k-points) and 25 s (bands at 37 k-points) on 16 vCPUs (AMD EPYC).", "Together these used 23 vCPU-minutes."]}}